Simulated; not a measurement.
{"formula": "ScNi8P2", "space_group": "C2/m", "property": "Bader charges", "method": {"name": "r²SCAN, with Bader's analysis of the density", "program": "our DFT code", "known_error": "In our tests on over 100 crystals, our DFT code's and VASP's mean charges of an element differed by 0.01 e in the median, and by about 0.3 e at most, in perchlorates, where our DFT code's match a calculation with all the electrons."}, "notes": ["Sites are numbered by element in the order of the structure's list, and are given only where an element's atoms differ by 0.05 e or more.", "A Bader charge is not an oxidation state: in a salt it's usually smaller, and in an alloy it also counts how the atoms share the space.", "Our own script averages the atoms' charges, and gives any maximum of the density on a bond between two like atoms of a non-metal or metalloid to those atoms.", "Electrons between the atoms, as in an electride, count as an atom's unless the density has a maximum there."], "structure": {"cell": {"a": 10.538, "b": 3.6, "c": 8.361, "beta": 126.48}, "sites": [["Sc", "2a", 0, 0, 0], ["Ni", "4i", 0.037, 0, 0.3831], ["Ni", "4i", 0.2432, 0, 0.885], ["Ni", "4i", 0.3178, 0, 0.6494], ["Ni", "4i", 0.3399, 0, 0.3668], ["P", "4i", 0.4302, 0, 0.1952]], "relaxed_in": "r²SCAN", "starting_structure": "a calculated one, made by putting other elements into a structure from the Materials Project or the Crystallography Open Database and relaxing it with the learned potential PET-OMat"}, "values": {"mean_charges_e": {"Sc": 1.69, "Ni": -0.08, "P": -0.53}, "charges_of_unlike_sites_e": {"Ni1": -0.03, "Ni2": -0.08, "Ni3": -0.14, "Ni4": -0.06}, "mean_basin_volumes_Å3": {"Sc": 10.5, "Ni": 11.3, "P": 13.4}}, "ground_state": {"method": "r²SCAN", "program": "our DFT code", "energy_above_hull_meV_per_atom": 40, "magnetic_order": "none"}, "run_times": {"this_property": ["Our DFT code, r²SCAN single point with Bader charges (11 atoms, 756 k-points): 25 s on 16 vCPUs (AMD EPYC)."]}}